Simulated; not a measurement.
{"title": "Further dissociation, on bare monoclinic HfO₂(-111): first TiCl₄ dissociates at its bond to Cl; and in this step the fragment gives Cl to the face", "sort": "further dissociation", "process": "Steps of this sort occur in chemical vapour and atomic layer deposition. These molecules and this surface are one of many combinations that were calculated for comparison, and need not be a working process.", "equation": "TiCl₃* → TiCl₂* + Cl*", "notation": "A star marks what is bound to the surface.", "surface": "bare monoclinic HfO₂(-111), carrying the product of TiCl₄ → TiCl₃* + Cl*. Its Ti atom is bonded to two O of the face's own", "molecules": ["TiCl₄, titanium tetrachloride"], "series": [{"series": "on several surfaces: first TiCl₄ dissociates at its bond to Cl; and in this step the fragment gives Cl to the face", "what_changes": "the surface", "here": "bare monoclinic HfO₂(-111)"}, {"series": "on bare monoclinic HfO₂(-111): first MCl₄ dissociates at its bond to Cl; and in this step the fragment gives Cl to the face", "what_changes": "the central atom M", "here": "Ti"}, {"series": "on bare monoclinic HfO₂(-111): first TiL₄ dissociates at its bond to L; and in this step the fragment gives L to the face", "what_changes": "the ligand L", "here": "Cl"}, {"series": "on bare monoclinic HfO₂(-111): TiCl₄ loses one Cl after another, the first as it arrives from the gas", "what_changes": "the number of ligands already lost", "here": 1}], "method": {"slab": "The slab was cut from the bulk crystal, with 3 trilayers, of which the lowest is held. Its back is bare and relaxed. The cell has r²SCAN+rVV10's own lattice constants. For this record DFT relaxed all but the 36 held atoms of the slab's 113 (Hf₃₆TiO₇₂Cl₄), in a periodic cell of 11.87 by 12.09 Å at 114° (1.31 nm²) that is 25 Å high.", "dft": "Plane-wave PAW DFT in our DFT code, with a cutoff of 540 eV (around which the plane waves fade out), the Γ point alone, Gaussian smearing of 0.01 eV and a dipole correction. Structures were converged on r²SCAN+rVV10's own forces, to 0.03 eV/Å unless a doubt says otherwise, by our optimiser, in which a learned potential only chooses the next point. Each energy is then a single point with a search for lower electronic states, magnetic ones included. The values in HSE06-D3(BJ), rev-vdW-DF2, RPBE and ωB97M-V are such single points on r²SCAN+rVV10's structures, and not those methods' own minima or saddles. RPBE has no dispersion term, so can put a state that dispersion binds, as it does a large adsorbed molecule, far too high.", "search": "Paths were searched with the potential PET-MAD (PET-MAD-S 1.6, learned from r²SCAN without spin), with D3(BJ) added. From 12 choices of reacting atoms it relaxed 210 poses with the bonds half made, tried to climb from 32 of them to saddles, and drove the bonds from 20 other starts, and found 28 paths, repeats included. The choices were of these sorts: towards a Hf atom bonded to one Cl and six O, with the Ti brought to an O atom bonded to three Hf; towards a Hf atom bonded to six O, with the Ti brought to an O atom bonded to three Hf. A second learned potential made 149 further searches for saddles. The path that is given began as the second potential's proposal. 8 of the lowest paths were then tried in DFT. The record gives one that runs downhill from the gas if there is one, and otherwise the lowest, preferring those without side reactions. Each saddle has a negative curvature in DFT, and was followed down on both sides. A lower path, or another reaction altogether, may exist.", "zero_point_terms": "They are harmonic, from the vibrations of 11 atoms at and around the reacting bonds, with all the others held. Each is for r²SCAN+rVV10's own states, and needn't suit a method whose value is between others.", "warnings": "The optimiser's points go through the program's interface for dynamics, which can warn of a trajectory's energy whenever the search jumps to an unrelated structure. A real change of electronic state at a given structure shows against its single point, and is then listed as a doubt."}, "known_errors": ["This sort of step hasn't been checked against measurements. Where 17 of our saddles' energies from the gas were set against experiments, mostly for small molecules on silicon and metals, r²SCAN+rVV10 was off by 0.38 eV on average (70% of their mean size), and too low in 16. On the same structures the error was 0.30 eV (55%) in rev-vdW-DF2, 0.28 eV (51%) in RPBE.", "In 97 random steps of this kind, searched with one potential, a second search with twice the tries found a path more than 0.1 eV lower, or one with no barrier, in 16, where barriers averaged 0.9 eV. Three slower ones hadn't ended, and neither search can find a mechanism that wasn't among its routes.", "On our structures, mostly of non-metals, VASP's single points repeated 133 of r²SCAN+rVV10's barriers to 0.008 eV on average (1% of their mean size), and 159 reaction energies to 0.012 eV (1%). A finer k-mesh moved such values by under 0.01 eV on average (under 1%), and by 0.17 eV at most.", "Energies are electronic ones, extrapolated to no smearing, with no zero-point, thermal or entropy terms and no spin–orbit coupling. They hold for this slab and coverage, and the slab's size wasn't varied for this case."], "reacting_bonds": {"site_and_mechanism": "towards a Hf atom bonded to one Cl and six O, with the Ti brought to an O atom bonded to three Hf (as the search began, since a pair that it drew together doesn't meet on the path)", "bonds_to_break": ["Ti109–Cl112"], "pairs_that_the_search_drew_together": ["Ti109–O94"]}, "outcome": "One saddle was found on the path.", "values": [{"quantity": "barrier", "definition": "The energy of the saddle less that of the surface before the step.", "eV": {"r²SCAN+rVV10": 0.08, "HSE06-D3(BJ)": 0.07, "rev-vdW-DF2": 0.07, "RPBE": 0.04, "ωB97M-V": 0.08}, "agreement": "The slab's 4 methods with dispersion span 0.01 eV.", "zero_point_term_to_add_eV": {"r²SCAN+rVV10": -0.01}}, {"quantity": "reverse barrier", "definition": "The energy of the saddle less that of the path's end.", "eV": {"r²SCAN+rVV10": 0.18, "HSE06-D3(BJ)": 0.2, "rev-vdW-DF2": 0.14, "RPBE": 0.07, "ωB97M-V": 0.21}, "agreement": "The slab's 4 methods with dispersion span 0.07 eV, or 39% of r²SCAN+rVV10's value.", "zero_point_term_to_add_eV": {"r²SCAN+rVV10": -0.01}}, {"quantity": "reaction energy", "definition": "The energy of the path's end less that of the surface before the step. It's negative where the step releases energy. The product is the minimum in which this path ends, and may not be the lowest.", "eV": {"r²SCAN+rVV10": -0.11, "HSE06-D3(BJ)": -0.13, "rev-vdW-DF2": -0.06, "RPBE": -0.03, "ωB97M-V": -0.12}, "agreement": "The slab's 4 methods with dispersion agree on the sign, and span 0.07 eV, or 64% of r²SCAN+rVV10's value.", "zero_point_term_to_add_eV": {"r²SCAN+rVV10": 0.0}}], "rate_constants": {"about": "log₁₀ of rates in s⁻¹ over one saddle at one site, by harmonic transition-state theory. Each takes its method's energies, and r²SCAN+rVV10's quantum vibrations of the atoms that the zero-point terms cover, with those under 50 cm⁻¹ raised to that. The spread is that of the methods with dispersion. It isn't the whole error, since tunnelling, other paths, anharmonic motion and the other atoms' entropy are left out. None is given where a barrier is too low for the theory, or from a molecule that the method binds by under 3kT. They haven't been checked against measurements, and aren't rates of growth or etching.", "tables": [{"of": "From the surface before the step over the saddle.", "rates": [{"celsius": 100, "log10_per_second": {"r²SCAN+rVV10": 11.3, "HSE06-D3(BJ)": 11.5, "rev-vdW-DF2": 11.4, "RPBE": 11.8, "ωB97M-V": 11.3}, "spread_in_decades": 0.2}, {"celsius": 200, "log10_per_second": {"r²SCAN+rVV10": 11.5, "HSE06-D3(BJ)": 11.7, "rev-vdW-DF2": 11.6, "RPBE": 11.9, "ωB97M-V": 11.5}, "spread_in_decades": 0.2}, {"celsius": 300, "log10_per_second": {"r²SCAN+rVV10": 11.7, "HSE06-D3(BJ)": 11.8, "rev-vdW-DF2": 11.7, "RPBE": 12.0, "ωB97M-V": 11.7}, "spread_in_decades": 0.1}, {"celsius": 400, "log10_per_second": {"r²SCAN+rVV10": 11.8, "HSE06-D3(BJ)": 11.9, "rev-vdW-DF2": 11.8, "RPBE": 12.1, "ωB97M-V": 11.8}, "spread_in_decades": 0.1}]}, {"of": "Backwards from the path's end over the saddle.", "rates": [{"celsius": 100, "log10_per_second": {"r²SCAN+rVV10": 9.8, "HSE06-D3(BJ)": 9.6, "rev-vdW-DF2": 10.5, "RPBE": 11.4, "ωB97M-V": 9.5}, "spread_in_decades": 1.0}, {"celsius": 200, "log10_per_second": {"r²SCAN+rVV10": 10.3, "HSE06-D3(BJ)": 10.2, "rev-vdW-DF2": 10.8, "RPBE": 11.5, "ωB97M-V": 10.1}, "spread_in_decades": 0.7}, {"celsius": 300, "log10_per_second": {"r²SCAN+rVV10": 10.6, "HSE06-D3(BJ)": 10.5, "rev-vdW-DF2": 11.1, "RPBE": 11.7, "ωB97M-V": 10.5}, "spread_in_decades": 0.6}, {"celsius": 400, "log10_per_second": {"r²SCAN+rVV10": 10.9, "HSE06-D3(BJ)": 10.8, "rev-vdW-DF2": 11.2, "RPBE": 11.7, "ωB97M-V": 10.7}, "spread_in_decades": 0.5}]}]}, "notes": ["A separate search over sites and conformers found no product of this equation alone that lies more than 0.05 eV below this path's."], "states": {"about": "All of these are r²SCAN+rVV10's, unless a key names another method. An atom's number is its place in the cell, and a bonded neighbour is any atom within about 1.3 times the sum of the covalent radii, which at a saddle can be a mere contact. Energies count from the surface before the step, with any arriving gas far away. An imaginary wavenumber is from DFT's curvature along a direction that the optimiser's model gave, so its size is a lower limit. A slab's gap and edges are those of the whole thin slab at its k-points, surface states and underside included, so they aren't the material's own. The dipole is the whole cell's, and is positive where its positive end is on top.", "in_order": [{"state": "the surface before the step", "is": "a minimum", "energy_eV": 0.0, "lengths_Å": {"Ti109–Cl112": 2.39, "Ti109–O94": 4.16}, "bonded_neighbours_Å": {"O94": "Hf89 2.06, Hf97 2.15, Hf91 2.23", "Ti109": "O107 1.77, O104 1.97, Cl113 2.22, Cl111 2.37, Cl112 2.39", "Cl112": "Ti109 2.39, Hf88 2.90"}, "bader_charges_e": {"O94": -1.35, "Ti109": 2.15, "Cl112": -0.66}, "gap_eV": {"r²SCAN+rVV10": 2.82, "HSE06-D3(BJ)": 3.99}, "band_edges_from_the_vacuum_eV": {"r²SCAN+rVV10": {"highest_filled": -7.6, "lowest_empty": -4.79}, "HSE06-D3(BJ)": {"highest_filled": -8.28, "lowest_empty": -4.3}}, "dipole_e_Å": -0.54}, {"state": "the path's start", "is": "a minimum", "energy_eV": 0.0, "lengths_Å": {"Ti109–Cl112": 2.39, "Ti109–O94": 4.16}}, {"state": "the saddle", "is": "a saddle", "energy_eV": 0.08, "lengths_Å": {"Ti109–Cl112": 2.52, "Ti109–O94": 4.03}, "imaginary_wavenumber_per_cm": 27, "bonded_neighbours_Å": {"O94": "Hf89 2.06, Hf97 2.15, Hf91 2.22", "Ti109": "O107 1.77, O104 1.98, Cl113 2.23, Cl111 2.25, Cl112 2.52", "Cl112": "Ti109 2.52, Hf88 2.81, Hf98 3.08"}, "bader_charges_e": {"O94": -1.35, "Ti109": 2.15, "Cl112": -0.7}, "gap_eV": {"r²SCAN+rVV10": 2.99, "HSE06-D3(BJ)": 4.13}, "dipole_e_Å": -0.57, "other_bonds_since_the_reactants": "Hf92–Cl111 parted"}, {"state": "the path's end", "is": "a minimum", "energy_eV": -0.11, "lengths_Å": {"Ti109–Cl112": 2.98, "Ti109–O94": 3.72}, "bonded_neighbours_Å": {"O94": "Hf89 2.07, Hf97 2.11, Hf91 2.17", "Ti109": "O107 1.78, O104 1.80, Cl113 2.21, Cl111 2.29", "Cl112": "Hf88 2.69, Hf98 2.97"}, "bader_charges_e": {"O94": -1.34, "Ti109": 2.15, "Cl112": -0.73}, "gap_eV": {"r²SCAN+rVV10": 2.96, "HSE06-D3(BJ)": 4.12}, "dipole_e_Å": -0.46, "other_bonds_since_the_reactants": "Hf89–Cl111 formed, and Hf92–Cl111 and Hf98–O104 parted"}]}, "structures": {"about": "Positions in Å of the reacting groups and the atoms that hold them, with the vacuum along +z. The slab is periodic in its plane, so two bonded atoms may be printed a cell apart. The minima and saddles are r²SCAN+rVV10's.", "the path's start": "Hf88 6.99 -5.32 13.39; Hf89 7.62 2.01 13.31; Hf91 4.52 3.23 13.59; O94 5.75 1.40 13.91; Hf97 4.30 -0.19 13.88; Hf98 10.08 -3.94 13.90; O104 8.71 -2.09 14.41; O107 6.27 -1.17 14.92; Ti109 7.58 -1.72 15.97; Cl111 9.37 -0.20 16.33; Cl112 7.33 -4.09 15.99; Cl113 6.84 -1.47 18.05", "the saddle": "Hf88 7.01 -5.32 13.40; Hf89 7.63 2.00 13.31; Hf91 4.53 3.20 13.58; O94 5.75 1.38 13.88; Hf97 4.30 -0.20 13.87; Hf98 10.07 -3.95 13.95; O104 8.70 -1.86 14.50; O107 6.13 -1.18 14.90; Ti109 7.44 -1.59 16.01; Cl111 8.50 0.31 16.58; Cl112 7.65 -4.09 15.84; Cl113 6.48 -1.98 17.98", "the path's end": "Hf88 7.02 -5.29 13.43; Hf89 7.62 1.98 13.37; Hf91 4.52 3.17 13.56; O94 5.68 1.35 13.69; Hf97 4.26 -0.21 13.85; Hf98 10.12 -4.06 13.97; O104 8.64 -1.40 14.74; O107 5.98 -1.15 14.92; Ti109 7.40 -1.02 15.99; Cl111 7.51 1.27 16.14; Cl112 7.69 -3.97 15.67; Cl113 7.36 -1.59 18.12"}, "run_times": ["search for the lowest product with the learned potential PET-MAD and D3(BJ), 2 runs (113 atoms): 397 to 763 s each on 16 vCPUs (AMD EPYC).", "first guesses at the step's saddles with the learned potential PET-MAD and D3(BJ), 2 runs (113 atoms): 395 to 463 s each on 16 vCPUs (AMD EPYC, Intel Xeon).", "relaxations with a learned potential, and not DFT, 2 runs (113 atoms): 14 to 44 s each on one shared H100.", "checks of the proposed structures with the learned potential PET-MAD and D3(BJ), 3 runs (113 atoms): 31 to 102 s each on 8 vCPUs (AMD EPYC).", "r²SCAN+rVV10 relaxation in our DFT code, with the learned potential PET-MAD choosing the steps, 9 runs (108 to 113 atoms): 39 to 97 s each on 16 vCPUs (AMD EPYC, Intel Xeon).", "r²SCAN+rVV10 single point in our DFT code, with a search for lower electronic states, 12 runs (108 to 113 atoms): 91 to 298 s each on 16 vCPUs (AMD EPYC, Intel Xeon).", "r²SCAN+rVV10 relaxation of a molecule in our DFT code, with the learned potential PET-MAD choosing the steps (5 atoms): 19 s on 8 vCPUs (AMD EPYC).", "r²SCAN+rVV10 single point of a molecule in our DFT code, with a search for lower electronic states (5 atoms): 27 s on 8 vCPUs (AMD EPYC).", "search for the step's paths with the learned potential PET-MAD and D3(BJ) (113 atoms): 1,785 s on 16 vCPUs (Intel Xeon).", "searches for saddles and their ends with a learned potential, and not DFT, 3 runs (113 atoms): 11 to 116 s each on one shared H100.", "turning groups about their bonds, with no energies: 3 s on 4 vCPUs (Intel Xeon).", "r²SCAN+rVV10 search for saddles and their ends in our DFT code, with the learned potential PET-MAD choosing the steps (113 atoms): 1,312 s on 16 vCPUs (AMD EPYC).", "rev-vdW-DF2 single point in our DFT code, with a search for lower electronic states (113 atoms): 49 s on 16 vCPUs (AMD EPYC).", "RPBE single point in our DFT code, with a search for lower electronic states (113 atoms): 162 s on 16 vCPUs (Intel Xeon).", "HSE06-D3(BJ) single point in our DFT code, with a search for lower electronic states (113 atoms): 20 s on one H100.", "ωB97M-V single point in our DFT code, with a search for lower electronic states (113 atoms): 42 s on one H100.", "rev-vdW-DF2 single points on 2 structures in our DFT code, with a search for lower electronic states (113 atoms): 111 s on 16 vCPUs (AMD EPYC).", "RPBE single points on 2 structures in our DFT code, with a search for lower electronic states (113 atoms): 108 s on 16 vCPUs (Intel Xeon).", "HSE06-D3(BJ) single points on 2 structures in our DFT code, with a search for lower electronic states (113 atoms): 39 s on one H100.", "ωB97M-V single points on 2 structures in our DFT code, with a search for lower electronic states (113 atoms): 83 s on one H100.", "r²SCAN+rVV10 force constants by finite differences in our DFT code, 3 runs (113 atoms): 599 to 2,079 s each on 16 vCPUs (AMD EPYC, Intel Xeon)."]}